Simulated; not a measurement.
{"layers_of": "SiH", "formula": "SiH", "series": "Only the coverage changes.", "face": "Mo(110)", "about": "Part of a network of reactions for the thermal atomic layer deposition of Mo on itself. The slab was cut from the crystal at rev-vdW-DF2's lattice (a = 3.149 Å), and is 6.7 Å thick, with its lowest 50% of atoms held. In rev-vdW-DF2's tests of this slab with Cl, CO and an adatom, a finer k-mesh than the energies' moved an energy of adsorption by up to 0.03 eV (1.5%), a wider cell (where the site was the same) by 0.02 eV (0.8%), and more held layers by 0.02 eV (0.9%), where the percentages are of those energies' mean size. ", "method": "Plane-wave PAW DFT in our DFT code. rev-vdW-DF2 made the structures and vibrations, from starts that learned potentials proposed, and r²SCAN+rVV10, optB88-vdW and RPBE are single points on those structures. optB88-vdW is close kin to rev-vdW-DF2, so their agreement shows little. RPBE has no dispersion, so it binds large fragments too weakly, to the slab and to each other. A star marks what is adsorbed. Energies are electronic, with no zero-point energy unless they say so. PET-MAD ran with D3 dispersion. The slab is Mo64, with its lowest 32 atoms held, in a cell of 1.12 nm² by 25 Å, with a dipole correction. Its k-mesh is 2×2 shifted for structures and 3×3 for energies, which are extrapolated from a Gaussian smearing of 0.2 eV. Each energy had a search for lower electronic states. rev-vdW-DF2's also tested for a magnet, and the other methods have spin only where it found one. Each layer is the lowest that was found with every copy whole and touching the slab, and with no atom of the slab over about 1.8 Å from its site. It has to repeat with the cell, so an order that doesn't fit is missed. Copies may not come within bonding distance, of about 1.25 single bonds, except by metal, Si or B atoms, or as bare P. Nothing here tests a layer against breaking up, or against a compound of the film.", "known_errors": ["Against 9 binding energies of H, O and small molecules on Ru, Rh and Ir, derived from measurements, the mean absolute error was 0.33 eV (29% of the mean size) in rev-vdW-DF2, 0.49 (43%) in r²SCAN+rVV10, 0.33 (29%) in optB88-vdW and 0.29 (25%) in RPBE. In rev-vdW-DF2, all of them were too strong. RPBE's error is mostly that of NH₃ and two alkanes, which it binds too weakly or not at all. In rev-vdW-DF2, 7 differences between them of over 0.2 eV (0.61 on average) were 25% off, and 100% had the right sign. So rev-vdW-DF2 missed our pass mark (0.2 eV and 25%, with differences under 50% off and 85% right in sign). Trends between faces are barely tested. No measured case had a halogen, a precursor or a large ligand, or was on Mo or a compound.", "Against the 7 densest layers seen in vacuum on Ru and Rh, the mean absolute error was 0.10 of a layer (17% of the mean size) in rev-vdW-DF2, 0.14 (23%) in r²SCAN+rVV10, 0.10 (17%) in optB88-vdW and 0.08 (14%) in RPBE. Ours end where one more molecule binds by under 30 kT, partly at assumed temperatures, and Cl's and Br's were 56% and 31% too dense in rev-vdW-DF2, though slow sticking may limit the measured ones. Against 2 measured falls of binding with coverage on Ru, the mean absolute error was 0.18 eV (41% of the mean size) in rev-vdW-DF2, 0.15 (34%) in r²SCAN+rVV10, 0.18 (40%) in optB88-vdW and 0.07 (16%) in RPBE. So rev-vdW-DF2 met our pass mark (20% in the layers, and 0.2 eV and 50% in the falls). No measured case was of a large ligand, or on Mo or a compound.", "For 42 random fragments and faces, a search twice as long from another seed differed by 0.010 eV a copy on average over 216 counts (4% of their mean change with coverage), and 0.24 at worst, where no atom of the slab had moved by over 0.8 Å. Where one had, it was 0.037 eV a copy on average over 69 counts (11% of their mean change with coverage), and 0.23 at worst.", "In 54 random cases with no spin in the narrower cells, VASP's r²SCAN+rVV10 gave the changes in a copy's mean energy with coverage within 0.011 eV of this program's on average (2.4% of their mean size), and 0.05 eV at worst."], "search": "At each count the learned potential PET-MAD began 80 to 96 relaxations, of ordered and random arrangements and of changes to the lowest. Another learned potential also ranked the lowest, with short anneals. DFT relaxed up to 4 of each count, and a lower one may exist.", "reaction": "SiH4(g) → SiH* + 1.5 H2(g)", "how_to_read": "A further copy's energy is the mean for those added since the row before. Structures have z from the clean slab's highest atom. Distances between copies leave out H. Only the last listed copy vibrates, with everything else still, and it needn't be a typical one.", "clean_face_in_rev-vdW-DF2": {"sides_Å": [[10.91, 0.0], [-3.64, 10.28]], "work_function_eV": 4.84, "highest_atoms_Å": "Mo 0.00 0.00 -2.14; Mo -0.91 2.57 -2.14; Mo -1.82 5.14 -2.14; Mo -2.73 7.71 -2.14; Mo 2.73 0.00 -2.14; Mo 1.82 2.57 -2.14; Mo 0.91 5.14 -2.14; Mo 0.00 7.71 -2.14; Mo 5.45 0.00 -2.14; Mo 4.54 2.57 -2.14; Mo 3.64 5.14 -2.14; Mo 2.73 7.71 -2.14; Mo 8.18 0.00 -2.14; Mo 7.27 2.57 -2.14; Mo 6.36 5.14 -2.14; Mo 5.45 7.71 -2.14; Mo 0.91 1.28 0.00; Mo 0.00 3.86 0.00; Mo -0.91 6.43 0.00; Mo -1.82 9.00 0.00; Mo 3.64 1.29 0.00; Mo 2.73 3.86 0.00; Mo 1.82 6.43 0.00; Mo 0.91 9.00 0.00; Mo 6.36 1.29 0.00; Mo 5.45 3.86 0.00; Mo 4.54 6.43 0.00; Mo 3.64 9.00 0.00; Mo 9.09 1.29 0.00; Mo 8.18 3.86 0.00; Mo 7.27 6.43 0.00; Mo 6.36 9.00 0.00"}, "layers": [{"copies": 1, "per_nm²": 0.9, "in_rev-vdW-DF2": {"copies_by_their_bonds": {"Si to 4 Mo": 1}, "bonds_to_the_slab_Å": {"Si–Mo": "2.46 to 2.80"}, "mean_bader_charge_e": -0.33, "work_function_eV": 4.88, "largest_move_of_a_slab_atom_Å": 0.09, "the_last_copy's_wavenumbers_cm-1": "134 236 346 445 446 2080", "structure_Å": "Si 8.18 0.00 1.82; H 8.18 0.00 3.32"}}, {"copies": 3, "per_nm²": 2.7, "mean_of_all_copies_eV": {"rev-vdW-DF2": -1.55, "r²SCAN+rVV10": -1.68, "optB88-vdW": -1.43, "RPBE": -1.24}, "in_rev-vdW-DF2": {"copies_by_their_bonds": {"Si to 4 Mo": 3}, "bonds_to_the_slab_Å": {"Si–Mo": "2.44 to 2.88"}, "to_the_nearest_other_copy_Å": "3.16 to 4.35", "mean_bader_charge_e": -0.28, "work_function_eV": 4.9, "largest_move_of_a_slab_atom_Å": 0.16, "the_last_copy's_wavenumbers_cm-1": "126 232 348 444 446 2083", "structure_Å": "Si 5.45 7.71 1.86; H 5.48 7.75 3.36; Si -0.04 0.03 1.87; H -0.02 -0.02 3.37; Si 7.31 2.53 1.85; H 7.27 2.56 3.35"}}, {"copies": 6, "per_nm²": 5.3, "mean_of_all_copies_eV": {"rev-vdW-DF2": -1.56, "r²SCAN+rVV10": -1.7, "optB88-vdW": -1.42, "RPBE": -1.23}, "in_rev-vdW-DF2": {"copies_by_their_bonds": {"Si to 4 Mo": 6}, "bonds_to_the_slab_Å": {"Si–Mo": "2.43 to 3.04"}, "to_the_nearest_other_copy_Å": "2.64 to 2.65", "contacts_of_bonding_length_between_copies": {"Si–Si": 3}, "mean_bader_charge_e": -0.23, "work_function_eV": 4.76, "largest_move_of_a_slab_atom_Å": 0.19, "the_last_copy's_wavenumbers_cm-1": "126 255 341 478 579 2092", "structure_Å": "Si 4.34 10.34 1.91; H 4.35 10.22 3.40; Si 3.51 5.15 1.92; H 3.45 5.04 3.41; Si -0.99 10.23 1.92; H -1.03 10.16 3.42; Si -3.56 2.63 1.92; H -3.52 2.70 3.42; Si 2.02 2.51 1.91; H 2.01 2.63 3.40; Si 2.86 7.71 1.92; H 2.92 7.81 3.41"}}, {"copies": 9, "per_nm²": 8.0, "mean_of_all_copies_eV": {"rev-vdW-DF2": -1.55, "r²SCAN+rVV10": -1.68, "optB88-vdW": -1.39, "RPBE": -1.19}, "in_rev-vdW-DF2": {"copies_by_their_bonds": {"Si to 4 Mo": 9}, "bonds_to_the_slab_Å": {"Si–Mo": "2.41 to 3.16"}, "to_the_nearest_other_copy_Å": "2.73 to 3.12", "contacts_of_bonding_length_between_copies": {"Si–Si": 6}, "mean_bader_charge_e": -0.19, "work_function_eV": 4.55, "largest_move_of_a_slab_atom_Å": 0.18, "the_last_copy's_wavenumbers_cm-1": "125 249 350 494 575 2103", "structure_Å": "Si 0.11 7.52 2.00; H 0.11 7.57 3.50; Si 4.57 10.31 1.91; H 4.55 10.29 3.41; Si 3.41 5.18 2.00; H 3.46 5.20 3.50; Si -0.68 10.22 1.93; H -0.72 10.28 3.42; Si -0.90 2.58 1.89; H -0.94 2.53 3.40; Si 4.33 2.61 1.91; H 4.37 2.54 3.41; Si 6.22 5.34 1.93; H 6.29 5.31 3.42; Si 2.84 7.87 1.95; H 2.88 7.93 3.45; Si 8.28 7.52 1.92; H 8.21 7.54 3.41"}}, {"copies": 12, "per_nm²": 10.7, "mean_of_all_copies_eV": {"rev-vdW-DF2": -1.44, "r²SCAN+rVV10": -1.57, "optB88-vdW": -1.27, "RPBE": -1.07}, "in_rev-vdW-DF2": {"copies_by_their_bonds": {"Si to 4 Mo": 8, "Si to 3 Mo": 4}, "bonds_to_the_slab_Å": {"Si–Mo": "2.42 to 3.12"}, "to_the_nearest_other_copy_Å": "2.65 to 3.02", "contacts_of_bonding_length_between_copies": {"Si–Si": 9}, "mean_bader_charge_e": -0.15, "work_function_eV": 4.34, "largest_move_of_a_slab_atom_Å": 0.17, "the_last_copy_is_bonded": "Si to 3 Mo", "the_last_copy's_wavenumbers_cm-1": "161 238 339 482 579 2089", "structure_Å": "Si 1.33 4.86 2.03; H 1.27 4.95 3.53; Si -0.07 7.76 1.91; H -0.04 7.74 3.41; Si 4.15 10.60 2.03; H 4.25 10.58 3.53; Si 5.75 7.67 1.97; H 5.85 7.78 3.46; Si 6.29 5.04 1.95; H 6.21 4.94 3.44; Si -1.98 5.42 1.97; H -1.90 5.54 3.47; Si 1.98 2.29 1.97; H 1.90 2.17 3.47; Si 4.62 2.67 1.95; H 4.70 2.77 3.44; Si 5.15 0.04 1.97; H 5.06 -0.07 3.46; Si 7.34 10.23 1.91; H 7.32 10.25 3.41; Si 3.12 7.40 2.03; H 3.02 7.42 3.53; Si 9.58 2.85 2.03; H 9.64 2.76 3.53"}}, {"copies": 14, "per_nm²": 12.5, "mean_of_all_copies_eV": {"rev-vdW-DF2": -1.28, "r²SCAN+rVV10": -1.38, "optB88-vdW": -1.1, "RPBE": -0.89}, "in_rev-vdW-DF2": {"copies_by_their_bonds": {"Si to 3 Mo": 8, "Si to 4 Mo": 4, "Si to 2 Mo": 2}, "bonds_to_the_slab_Å": {"Si–Mo": "2.42 to 3.12"}, "to_the_nearest_other_copy_Å": "2.33 to 2.72", "contacts_of_bonding_length_between_copies": {"Si–Si": 19}, "mean_bader_charge_e": -0.14, "work_function_eV": 4.26, "largest_move_of_a_slab_atom_Å": 0.22, "the_last_copy_is_bonded": "Si to 2 Mo", "the_last_copy's_wavenumbers_cm-1": "234 292 297 535 620 2031"}}, {"per_nm²": 14.3, "mean_of_all_copies_eV": {"r²SCAN+rVV10": -1.13, "optB88-vdW": -0.84, "RPBE": -0.64}, "in_rev-vdW-DF2": {"bonds_to_the_slab_Å": {"Si–Mo": "2.52 to 2.54"}, "to_the_nearest_other_copy_Å": "2.72 to 2.73", "contacts_of_bonding_length_between_copies": {"Si–Si": 32}, "mean_bader_charge_e": -0.13, "work_function_eV": 3.85, "largest_move_of_a_slab_atom_Å": 0.09, "the_last_copy's_wavenumbers_cm-1": "222 253 319 561 566 2082"}}, {"copies": 17, "per_nm²": 15.2, "mean_of_all_copies_eV": {"rev-vdW-DF2": -0.9, "r²SCAN+rVV10": -0.97, "optB88-vdW": -0.71, "RPBE": -0.51}, "in_rev-vdW-DF2": {"copies_by_their_bonds": {"Si to 3 Mo": 12, "Si to 4 Mo": 3, "Si to 2 Mo": 2}, "bonds_to_the_slab_Å": {"Si–Mo": "2.44 to 3.13"}, "to_the_nearest_other_copy_Å": "2.33 to 2.62", "contacts_of_bonding_length_between_copies": {"Si–Si": 34}, "mean_bader_charge_e": -0.11, "work_function_eV": 4.29, "largest_move_of_a_slab_atom_Å": 0.88, "the_last_copy_is_bonded": "Si to 3 Mo", "the_last_copy's_wavenumbers_cm-1": "218 275 336 539 661 2066"}}], "denser_layers": "The search stopped once further copies bound over 3.5 eV more weakly than a lone one on PET-MAD. The last rows may lie past any real saturation.", "whether_the_methods_agree_on_further_copies": {"margin_eV": 0.05, "on_each_member's_sign": {"agree": 6, "disagree": 1}, "on_each_pair's_order": {"agree": 17, "disagree": 0, "too_close_to_tell": 4}}, "doubts": ["Some of these results are doubtful; see the notes after them."], "notes_on_the_results": {"doubts": ["With 17 in the cell, atoms of the slab move by up to 0.9 Å, which the listed structures don't show. So those energies include a lifting of atoms or a rebuilding of the face, which wasn't searched for itself. They can lie several eV a cell above the lowest, so no further copy's energy is listed between such a row and the next."]}, "run_times": ["a search for a fragment's layers with the learned potential PET-MAD (102 atoms): 1,136 s on 16 vCPUs (AMD EPYC).", "anneals by molecular dynamics, and relaxations with a learned potential, and not DFT, 8 runs (66 to 98 atoms): 62 to 147 s each on one shared H100.", "relaxations with a learned potential, and not DFT, 8 runs (66 to 98 atoms): 1 to 2 s each on one shared H100.", "rev-vdW-DF2 relaxation of a slab in our DFT code, 29 runs (64 to 98 atoms): 29 to 112 s each on 16 vCPUs (AMD EPYC).", "rev-vdW-DF2 single point on a slab in our DFT code, with a search for lower electronic states, 10 runs (64 to 98 atoms): 20 to 296 s each on 16 vCPUs (AMD EPYC).", "r²SCAN+rVV10 single point on a slab in our DFT code, with a search for lower electronic states, 9 runs (64 to 98 atoms): 101 to 166 s each on 16 vCPUs (AMD EPYC).", "optB88-vdW single point on a slab in our DFT code, with a search for lower electronic states, 9 runs (64 to 98 atoms): 41 to 55 s each on 16 vCPUs (AMD EPYC).", "RPBE single point on a slab in our DFT code, with a search for lower electronic states, 9 runs (64 to 98 atoms): 32 to 45 s each on 16 vCPUs (AMD EPYC).", "rev-vdW-DF2 force constants of an adsorbate by finite differences in our DFT code, 8 runs (66 to 98 atoms): 132 to 194 s each on 16 vCPUs (AMD EPYC)."]}